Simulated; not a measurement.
{"material": "monolayer α-In₂Se₃ (octahedral In down) on Ag(110)", "family": "contacts to monolayer semiconductors", "design": {"channel": "octa-down-In2Se3", "contact": "Ag", "face": "(110)"}, "system": "monolayer α-In₂Se₃ (octahedral In down) on Ag(110)", "channel": "α-In₂Se₃ (octahedral In down)", "contact": "Ag", "contact_structure": "fcc", "contact_face": "(110)", "method": "One unstrained sheet on a slab of the contact, relaxed in r²SCAN+rVV10 by our DFT code, with 0.1 eV of Gaussian smearing, from a structure that the learned potential PET-MAD had chosen and relaxed. The Fermi level and the electrostatic potential are from r²SCAN+rVV10 single points in our DFT code. The work of separation is from r²SCAN+rVV10 single points on the whole and its two parts, in our DFT code. The free sheet's HSE06 band edges, from our DFT code, with corrections for spin–orbit coupling and the k-mesh from r²SCAN+rVV10 in VASP 6.6.1 (our patched build), are placed by the electrostatic potential at the sheet's innermost atoms. The values are the cells' weighted mean. The sheet can shift the work function even of this contact's underside, so that is taken from a single point on each bare slab, with the contact's atoms left in place, in r²SCAN+rVV10 in our DFT code. The change in the vacuum level is counted from that bare underside too, so it includes any change that the sheet makes by moving the contact's top atoms.", "check_against_measurements": {"summary": "Against published spectra of 18 monolayers on clean conductors (such as those of Bruix et al.), hole barriers were 0.20 eV off (root mean square, and 0.64 at worst), and the change from one channel to another 0.13 eV off, while three monolayer transistors' electron barriers (Xing et al. and Liu et al.) were 0.16 to 0.63 eV under the calculated ones. The change from one contact to another is much less sure: in those spectra it was 0.23 eV off, no better than predicting no change (0.20), and in devices, mostly of thicker flakes that were calculated as one sheet, it was 0.34 eV off against 0.42, a gain that rests on one laboratory's series, with only 5 of 14 large calculated changes measured at half their size or more. One more measured contact gave no result, as its relaxation didn't settle. A later comparison, with one spectrum each of MoSSe, WSSe, PtTe₂, phosphorene, arsenene and PbI₂ (such as that of Sakano et al.), was worse: their hole barriers were 0.38 eV off (0.73 for phosphorene), and a change of channel 0.41 eV, against 0.73 for predicting none. Beyond those, only the dichalcogenides of Mo and W, PtSe₂, InSe and GaSe were compared. The other properties, the metallic compounds and most of the other contacts weren't.", "properties": {"electron barrier": {"bar": "missed, with an error of 0.23 eV in a change of contact in spectra, against 0.20 for predicting no change, though it met the bar in devices and, over all the spectra, for a change of channel", "least_change_taken_as_resolved": "0.45 eV"}, "hole barrier": {"bar": "missed, with an error of 0.23 eV in a change of contact in spectra, against 0.20 for predicting no change, though it met the bar in devices and, over all the spectra, for a change of channel", "least_change_taken_as_resolved": "0.45 eV"}}, "failed": {"a barrier's change between two contacts, against spectra": "an error in a change of 0.23 eV, against a bar of 0.40 and 0.20 for predicting no change, though it beat that against devices"}}, "limits": "This is an ideal, clean and static contact to an undoped sheet, unlike a metal that is evaporated straight onto one. The free sheet's edges are moved rigidly, which leaves out the contact's screening of the gap and the mixing of their states. Barriers read from transistors can be far lower. Only pure Fe, Co and Ni have spin, and no charge density wave is looked for, though a contact's free top layer can relax into one. A thin slab's work function and the change in its vacuum level swing with its thickness, and the sheet can settle differently on each slab. Here the two slabs' changes are 0.04 eV apart (1.0% of the work function).", "notes": ["its edges are moved with the potential at its middle, so once carriers enter a band that lies on one side, the barriers can be off by about 0.3 eV"], "caution": "Some of these results are doubtful; see the notes after them.", "definitions": "The electron barrier is the sheet's conduction edge less the Fermi level, and the hole barrier the Fermi level less its valence edge. The spacing is between the two facing planes of atoms. The work of separation parts the two without letting either relax.", "free_sheet": {"structure": "α", "lattice_A": [4.028, 4.028], "ionisation_energy_eV": 6.893, "electron_affinity_eV": 5.355}, "values": {"electron_barrier_eV": null, "hole_barrier_eV": null, "work_function_of_slab_underside_eV": 4.2, "vacuum_level_change_on_adding_sheet_eV": -0.339, "rigid_work_of_separation_J_per_m2": 0.929, "spacing_between_outer_planes_A": 2.294}, "cells": [{"contact_thickness": "6 planes", "contact_strains": [0.0085, -0.0119], "area_A2": 140.5, "weight": 0.5, "values": {"electron_barrier_eV": null, "hole_barrier_eV": null, "work_function_of_slab_underside_eV": 4.222, "vacuum_level_change_on_adding_sheet_eV": -0.359, "rigid_work_of_separation_J_per_m2": 0.953, "spacing_between_outer_planes_A": 2.299}, "largest_force_eV_per_A": 0.038, "structure_from_learned_potential": {"cell_A": [[0.0, 6.976, 0.0], [-20.139, 0.0, 0.0], [0.0, 0.0, 30.432]], "symbols": ["Se", "In", "Se", "In", "Se", "Se", "In", "Se", "In", "Se", "Se", "In", "Se", "In", "Se", "Se", "In", "Se", "In", "Se", "Se", "In", "Se", "In", "Se", "Se", "In", "Se", "In", "Se", "Se", "In", "Se", "In", "Se", "Se", "In", "Se", "In", "Se", "Se", "In", "Se", "In", "Se", "Se", "In", "Se", "In", "Se", "Ag", "Ag", "Ag", "Ag", "Ag", "Ag", "Ag", "Ag", "Ag", "Ag", "Ag", "Ag", "Ag", "Ag", "Ag", "Ag", "Ag", "Ag", "Ag", "Ag", "Ag", "Ag", "Ag", "Ag", "Ag", "Ag", "Ag", "Ag", "Ag", "Ag", "Ag", "Ag", "Ag", "Ag", "Ag", "Ag", "Ag", "Ag", "Ag", "Ag", "Ag", "Ag", "Ag", "Ag", "Ag", "Ag", "Ag", "Ag", "Ag", "Ag", "Ag", "Ag", "Ag", "Ag", "Ag", "Ag", "Ag", "Ag", "Ag", "Ag", "Ag", "Ag", "Ag", "Ag", "Ag", "Ag", "Ag", "Ag", "Ag", "Ag", "Ag", "Ag"], "positions_A": [[-18.667, 0.221, 23.352], [-18.635, 2.542, 22.122], [-18.704, 2.555, 19.573], [-16.675, 1.39, 18.056], [-18.644, 0.246, 16.519], [-20.668, 3.702, 23.303], [-20.647, 6.024, 22.075], [-20.706, 6.027, 19.523], [-18.69, 4.895, 17.956], [-20.621, 3.688, 16.466], [-14.618, 0.215, 23.418], [-14.613, 2.548, 22.212], [-14.635, 2.571, 19.664], [-12.585, 1.41, 18.122], [-14.613, 0.269, 16.699], [-16.647, 3.706, 23.391], [-16.631, 6.039, 22.182], [-16.674, 6.036, 19.636], [-14.633, 4.902, 18.044], [-16.633, 3.733, 16.637], [-10.565, 0.198, 23.403], [-10.586, 2.537, 22.21], [-10.541, 2.545, 19.659], [-8.517, 1.374, 18.0], [-10.587, 0.216, 16.694], [-12.595, 3.701, 23.432], [-12.602, 6.027, 22.209], [-12.591, 6.02, 19.663], [-10.563, 4.847, 18.028], [-12.625, 3.708, 16.628], [-6.524, 0.188, 23.349], [-6.552, 2.518, 22.138], [-6.508, 2.509, 19.584], [-4.526, 1.338, 17.878], [-6.555, 0.151, 16.516], [-8.545, 3.684, 23.393], [-8.56, 6.007, 22.166], [-8.531, 6.01, 19.616], [-6.515, 4.833, 17.992], [-8.557, 3.682, 16.568], [-2.52, 0.208, 23.299], [-2.521, 2.52, 22.052], [-2.54, 2.537, 19.499], [-0.573, 1.349, 17.882], [-2.537, 0.198, 16.374], [-4.515, 3.682, 23.313], [-4.53, 6.003, 22.087], [-4.499, 6.011, 19.533], [-2.547, 4.844, 17.822], [-4.561, 3.65, 16.435], [-1.664, 4.65, 14.187], [-6.696, 4.629, 14.222], [-3.364, 2.32, 14.224], [-0.013, 0.006, 14.2], [-11.756, 4.65, 14.183], [-8.384, 2.312, 14.191], [-5.042, -0.015, 14.203], [-16.785, 4.658, 14.158], [-13.433, 2.322, 14.218], [-10.069, -0.013, 14.147], [-18.481, 2.341, 14.233], [-15.107, 6.974, 14.143], [-2.524, -0.001, 12.798], [-7.558, 6.966, 12.791], [-4.186, 4.648, 12.791], [-0.846, 2.317, 12.781], [-12.589, 0.003, 12.781], [-9.229, 4.646, 12.785], [-5.876, 2.316, 12.778], [-17.624, 6.985, 12.784], [-14.266, 4.644, 12.774], [-10.91, 2.325, 12.783], [-19.292, 4.652, 12.777], [-15.947, 2.323, 12.781], [-3.356, 2.326, 11.32], [-8.391, 2.326, 11.32], [-5.035, 6.976, 11.32], [-1.678, 4.651, 11.32], [-13.426, 2.326, 11.32], [-10.07, 6.976, 11.32], [-6.713, 4.651, 11.32], [-18.461, 2.326, 11.32], [-15.104, 0.0, 11.32], [-11.748, 4.651, 11.32], [0.0, 0.0, 11.32], [-16.783, 4.651, 11.32], [-4.196, 4.651, 9.853], [-9.23, 4.651, 9.853], [-5.874, 2.326, 9.853], [-2.517, 6.976, 9.853], [-14.265, 4.651, 9.853], [-10.909, 2.326, 9.853], [-7.552, 6.976, 9.853], [-19.3, 4.651, 9.853], [-15.944, 2.326, 9.853], [-12.587, 6.976, 9.853], [-0.839, 2.326, 9.853], [-17.622, 6.976, 9.853], [-5.035, 0.0, 8.35], [-10.07, 6.976, 8.35], [-6.713, 4.651, 8.35], [-3.356, 2.326, 8.35], [-15.104, 6.976, 8.35], [-11.748, 4.651, 8.35], [-8.391, 2.326, 8.35], [0.0, 6.976, 8.35], [-16.783, 4.651, 8.35], [-13.426, 2.326, 8.35], [-1.678, 4.651, 8.35], [-18.461, 2.326, 8.35], [-5.874, 2.326, 7.0], [-10.909, 2.326, 7.0], [-7.552, 0.0, 7.0], [-4.196, 4.651, 7.0], [-15.944, 2.326, 7.0], [-12.587, 0.0, 7.0], [-9.23, 4.651, 7.0], [-0.839, 2.326, 7.0], [-17.622, 0.0, 7.0], [-14.265, 4.651, 7.0], [-2.517, 0.0, 7.0], [-19.3, 4.651, 7.0]]}, "structure_after_dft": {"cell_A": [[0.0, 6.976, 0.0], [-20.139, 0.0, 0.0], [0.0, 0.0, 30.432]], "symbols": ["Se", "In", "Se", "In", "Se", "Se", "In", "Se", "In", "Se", "Se", "In", "Se", "In", "Se", "Se", "In", "Se", "In", "Se", "Se", "In", "Se", "In", "Se", "Se", "In", "Se", "In", "Se", "Se", "In", "Se", "In", "Se", "Se", "In", "Se", "In", "Se", "Se", "In", "Se", "In", "Se", "Se", "In", "Se", "In", "Se", "Ag", "Ag", "Ag", "Ag", "Ag", "Ag", "Ag", "Ag", "Ag", "Ag", "Ag", "Ag", "Ag", "Ag", "Ag", "Ag", "Ag", "Ag", "Ag", "Ag", "Ag", "Ag", "Ag", "Ag", "Ag", "Ag", "Ag", "Ag", "Ag", "Ag", "Ag", "Ag", "Ag", "Ag", "Ag", "Ag", "Ag", "Ag", "Ag", "Ag", "Ag", "Ag", "Ag", "Ag", "Ag", "Ag", "Ag", "Ag", "Ag", "Ag", "Ag", "Ag", "Ag", "Ag", "Ag", "Ag", "Ag", "Ag", "Ag", "Ag", "Ag", "Ag", "Ag", "Ag", "Ag", "Ag", "Ag", "Ag", "Ag", "Ag", "Ag", "Ag"], "positions_A": [[-18.665, 0.222, 23.286], [-18.633, 2.541, 22.046], [-18.714, 2.562, 19.504], [-16.668, 1.395, 18.008], [-18.63, 0.261, 16.44], [-20.672, 3.705, 23.223], [-20.635, 6.026, 21.991], [-20.708, 6.037, 19.447], [-18.686, 4.906, 17.884], [-20.601, 3.696, 16.371], [-14.613, 0.204, 23.356], [-14.608, 2.538, 22.145], [-14.626, 2.572, 19.6], [-12.582, 1.404, 18.043], [-14.622, 0.271, 16.63], [-16.648, 3.698, 23.328], [-16.626, 6.032, 22.115], [-16.676, 6.038, 19.573], [-14.63, 4.896, 17.963], [-16.64, 3.726, 16.566], [-10.555, 0.183, 23.342], [-10.577, 2.523, 22.144], [-10.545, 2.548, 19.599], [-8.527, 1.386, 17.94], [-10.586, 0.22, 16.617], [-12.589, 3.69, 23.37], [-12.592, 6.014, 22.138], [-12.595, 6.018, 19.595], [-10.562, 4.853, 17.961], [-12.624, 3.7, 16.538], [-6.516, 0.192, 23.268], [-6.543, 2.517, 22.045], [-6.499, 2.517, 19.504], [-4.534, 1.353, 17.78], [-6.571, 0.167, 16.421], [-8.529, 3.68, 23.318], [-8.552, 6.002, 22.086], [-8.523, 6.014, 19.546], [-6.52, 4.85, 17.906], [-8.558, 3.69, 16.48], [-2.518, 0.213, 23.202], [-2.515, 2.526, 21.954], [-2.547, 2.545, 19.411], [-0.567, 1.363, 17.804], [-2.527, 0.217, 16.278], [-4.508, 3.692, 23.219], [-4.528, 6.012, 21.985], [-4.496, 6.019, 19.443], [-2.54, 4.852, 17.739], [-4.564, 3.676, 16.328], [-1.672, 4.639, 14.15], [-6.707, 4.628, 14.206], [-3.358, 2.32, 14.208], [-0.008, -0.021, 14.172], [-11.754, 4.664, 14.161], [-8.398, 2.315, 14.161], [-5.052, -0.011, 14.173], [-16.779, 4.651, 14.13], [-13.436, 2.328, 14.192], [-10.084, 0.005, 14.112], [-18.474, 2.327, 14.234], [-15.101, 6.971, 14.117], [-2.53, -0.003, 12.818], [-7.562, 6.964, 12.808], [-4.194, 4.65, 12.805], [-0.844, 2.306, 12.797], [-12.594, 0.006, 12.794], [-9.232, 4.651, 12.804], [-5.876, 2.32, 12.793], [-17.624, 6.983, 12.804], [-14.268, 4.64, 12.789], [-10.914, 2.337, 12.794], [-19.292, 4.638, 12.794], [-15.95, 2.319, 12.8], [-3.356, 2.326, 11.351], [-8.391, 2.326, 11.351], [-5.035, 6.976, 11.351], [-1.678, 4.651, 11.351], [-13.426, 2.326, 11.351], [-10.07, 6.976, 11.351], [-6.713, 4.651, 11.351], [-18.461, 2.326, 11.351], [-15.104, 0.0, 11.351], [-11.748, 4.651, 11.351], [0.0, 0.0, 11.351], [-16.783, 4.651, 11.351], [-4.196, 4.651, 9.926], [-9.23, 4.651, 9.926], [-5.874, 2.326, 9.926], [-2.517, 6.976, 9.926], [-14.265, 4.651, 9.926], [-10.909, 2.326, 9.926], [-7.552, 6.976, 9.926], [-19.3, 4.651, 9.926], [-15.944, 2.326, 9.926], [-12.587, 6.976, 9.926], [-0.839, 2.326, 9.926], [-17.622, 6.976, 9.926], [-5.035, 0.0, 8.448], [-10.07, 6.976, 8.448], [-6.713, 4.651, 8.448], [-3.356, 2.326, 8.448], [-15.104, 6.976, 8.448], [-11.748, 4.651, 8.448], [-8.391, 2.326, 8.448], [0.0, 6.976, 8.448], [-16.783, 4.651, 8.448], [-13.426, 2.326, 8.448], [-1.678, 4.651, 8.448], [-18.461, 2.326, 8.448], [-5.874, 2.326, 7.114], [-10.909, 2.326, 7.114], [-7.552, 0.0, 7.114], [-4.196, 4.651, 7.114], [-15.944, 2.326, 7.114], [-12.587, 0.0, 7.114], [-9.23, 4.651, 7.114], [-0.839, 2.326, 7.114], [-17.622, 0.0, 7.114], [-14.265, 4.651, 7.114], [-2.517, 0.0, 7.114], [-19.3, 4.651, 7.114]]}}, {"contact_thickness": "7 planes", "contact_strains": [0.0085, -0.0119], "area_A2": 140.5, "weight": 0.5, "values": {"electron_barrier_eV": null, "hole_barrier_eV": null, "work_function_of_slab_underside_eV": 4.178, "vacuum_level_change_on_adding_sheet_eV": -0.318, "rigid_work_of_separation_J_per_m2": 0.905, "spacing_between_outer_planes_A": 2.288}, "largest_force_eV_per_A": 0.037, "structure_from_learned_potential": {"cell_A": [[0.0, 6.976, 0.0], [-20.139, 0.0, 0.0], [0.0, 0.0, 31.88]], "symbols": ["Se", "In", "Se", "In", "Se", "Se", "In", "Se", "In", "Se", "Se", "In", "Se", "In", "Se", "Se", "In", "Se", "In", "Se", "Se", "In", "Se", "In", "Se", "Se", "In", "Se", "In", "Se", "Se", "In", "Se", "In", "Se", "Se", "In", "Se", "In", "Se", "Se", "In", "Se", "In", "Se", "Se", "In", "Se", "In", "Se", "Ag", "Ag", "Ag", "Ag", "Ag", "Ag", "Ag", "Ag", "Ag", "Ag", "Ag", "Ag", "Ag", "Ag", "Ag", "Ag", "Ag", "Ag", "Ag", "Ag", "Ag", "Ag", "Ag", "Ag", "Ag", "Ag", "Ag", "Ag", "Ag", "Ag", "Ag", "Ag", "Ag", "Ag", "Ag", "Ag", "Ag", "Ag", "Ag", "Ag", "Ag", "Ag", "Ag", "Ag", "Ag", "Ag", "Ag", "Ag", "Ag", "Ag", "Ag", "Ag", "Ag", "Ag", "Ag", "Ag", "Ag", "Ag", "Ag", "Ag", "Ag", "Ag", "Ag", "Ag", "Ag", "Ag", "Ag", "Ag", "Ag", "Ag", "Ag", "Ag", "Ag", "Ag", "Ag", "Ag", "Ag", "Ag", "Ag", "Ag", "Ag", "Ag", "Ag", "Ag"], "positions_A": [[-27.013, 6.011, 24.836], [-27.03, 8.334, 23.61], [-27.0, 8.337, 21.06], [-24.989, 7.16, 19.434], [-27.032, 6.007, 18.01], [-29.033, 9.501, 24.85], [-29.056, 11.84, 23.656], [-29.011, 11.849, 21.105], [-26.99, 10.677, 19.445], [-29.06, 9.519, 18.138], [-22.984, 6.01, 24.75], [-23.001, 8.331, 23.524], [-22.968, 8.338, 20.97], [-21.017, 7.17, 19.261], [-23.034, 5.979, 17.874], [-24.993, 9.492, 24.79], [-25.023, 11.821, 23.577], [-24.976, 11.811, 21.024], [-22.998, 10.64, 19.313], [-25.031, 9.455, 17.955], [-18.999, 6.03, 24.741], [-18.975, 8.353, 23.514], [-19.037, 8.354, 20.962], [-17.016, 7.222, 19.401], [-18.946, 6.014, 17.909], [-20.99, 9.513, 24.733], [-20.99, 11.826, 23.487], [-21.011, 11.84, 20.934], [-19.042, 10.65, 19.322], [-21.006, 9.502, 17.809], [-14.977, 6.034, 24.838], [-14.96, 8.367, 23.629], [-15.004, 8.364, 21.082], [-12.962, 7.23, 19.492], [-14.958, 6.06, 18.082], [-16.997, 9.525, 24.796], [-16.964, 11.846, 23.565], [-17.036, 11.858, 21.017], [-15.002, 10.696, 19.505], [-16.968, 9.551, 17.964], [-10.924, 6.028, 24.88], [-10.932, 8.354, 23.657], [-10.921, 8.348, 21.109], [-8.894, 7.176, 19.475], [-10.956, 6.036, 18.074], [-12.948, 9.518, 24.865], [-12.943, 11.852, 23.66], [-12.963, 11.875, 21.112], [-10.916, 10.715, 19.566], [-12.943, 9.572, 18.145], [-1.686, 4.646, 15.675], [-6.707, 4.637, 15.638], [-3.367, 2.311, 15.652], [0.013, -0.0, 15.635], [-11.756, 4.648, 15.668], [-8.392, 2.31, 15.594], [-5.02, -0.022, 15.674], [-16.801, 4.665, 15.685], [-13.431, 2.324, 15.591], [-10.078, -0.002, 15.633], [-18.474, 2.332, 15.648], [-15.106, 6.983, 15.606], [-2.509, -0.003, 14.24], [-7.551, 6.972, 14.231], [-4.198, 4.643, 14.228], [-0.848, 2.325, 14.245], [-12.588, -0.007, 14.221], [-9.231, 4.651, 14.233], [-5.879, 2.315, 14.237], [-17.614, 6.975, 14.227], [-14.269, 4.647, 14.227], [-10.912, 2.329, 14.228], [-19.307, 4.643, 14.231], [-15.948, 2.332, 14.231], [-3.356, 2.326, 12.777], [-8.391, 2.326, 12.777], [-5.035, 6.976, 12.777], [-1.678, 4.651, 12.777], [-13.426, 2.326, 12.777], [-10.07, 6.976, 12.777], [-6.713, 4.651, 12.777], [-18.461, 2.326, 12.777], [-15.104, 0.0, 12.777], [-11.748, 4.651, 12.777], [0.0, 0.0, 12.777], [-16.783, 4.651, 12.777], [-4.196, 4.651, 11.29], [-9.23, 4.651, 11.29], [-5.874, 2.326, 11.29], [-2.517, 6.976, 11.29], [-14.265, 4.651, 11.29], [-10.909, 2.326, 11.29], [-7.552, 6.976, 11.29], [-19.3, 4.651, 11.29], [-15.944, 2.326, 11.29], [-12.587, 6.976, 11.29], [-0.839, 2.326, 11.29], [-17.622, 6.976, 11.29], [-5.035, 0.0, 9.86], [-10.07, 6.976, 9.86], [-6.713, 4.651, 9.86], [-3.356, 2.326, 9.86], [-15.104, 6.976, 9.86], [-11.748, 4.651, 9.86], [-8.391, 2.326, 9.86], [0.0, 6.976, 9.86], [-16.783, 4.651, 9.86], [-13.426, 2.326, 9.86], [-1.678, 4.651, 9.86], [-18.461, 2.326, 9.86], [-5.874, 2.326, 8.331], [-10.909, 2.326, 8.331], [-7.552, 0.0, 8.331], [-4.196, 4.651, 8.331], [-15.944, 2.326, 8.331], [-12.587, 0.0, 8.331], [-9.23, 4.651, 8.331], [-0.839, 2.326, 8.331], [-17.622, 0.0, 8.331], [-14.265, 4.651, 8.331], [-2.517, 0.0, 8.331], [-19.3, 4.651, 8.331], [-6.713, 4.651, 7.0], [-11.748, 4.651, 7.0], [-8.391, 2.326, 7.0], [-5.035, 6.976, 7.0], [-16.783, 4.651, 7.0], [-13.426, 2.326, 7.0], [-10.07, 6.976, 7.0], [-1.678, 4.651, 7.0], [-18.461, 2.326, 7.0], [-15.104, 6.976, 7.0], [-3.356, 2.326, 7.0], [0.0, 6.976, 7.0]]}, "structure_after_dft": {"cell_A": [[0.0, 6.976, 0.0], [-20.139, 0.0, 0.0], [0.0, 0.0, 31.88]], "symbols": ["Se", "In", "Se", "In", "Se", "Se", "In", "Se", "In", "Se", "Se", "In", "Se", "In", "Se", "Se", "In", "Se", "In", "Se", "Se", "In", "Se", "In", "Se", "Se", "In", "Se", "In", "Se", "Se", "In", "Se", "In", "Se", "Se", "In", "Se", "In", "Se", "Se", "In", "Se", "In", "Se", "Se", "In", "Se", "In", "Se", "Ag", "Ag", "Ag", "Ag", "Ag", "Ag", "Ag", "Ag", "Ag", "Ag", "Ag", "Ag", "Ag", "Ag", "Ag", "Ag", "Ag", "Ag", "Ag", "Ag", "Ag", "Ag", "Ag", "Ag", "Ag", "Ag", "Ag", "Ag", "Ag", "Ag", "Ag", "Ag", "Ag", "Ag", "Ag", "Ag", "Ag", "Ag", "Ag", "Ag", "Ag", "Ag", "Ag", "Ag", "Ag", "Ag", "Ag", "Ag", "Ag", "Ag", "Ag", "Ag", "Ag", "Ag", "Ag", "Ag", "Ag", "Ag", "Ag", "Ag", "Ag", "Ag", "Ag", "Ag", "Ag", "Ag", "Ag", "Ag", "Ag", "Ag", "Ag", "Ag", "Ag", "Ag", "Ag", "Ag", "Ag", "Ag", "Ag", "Ag", "Ag", "Ag", "Ag", "Ag"], "positions_A": [[-26.985, 6.015, 24.776], [-27.015, 8.341, 23.55], [-26.997, 8.336, 21.013], [-25.002, 7.173, 19.358], [-27.045, 6.018, 17.939], [-29.011, 9.493, 24.823], [-29.039, 11.832, 23.621], [-29.017, 11.854, 21.079], [-27.012, 10.688, 19.403], [-29.079, 9.537, 18.081], [-22.964, 6.032, 24.649], [-22.988, 8.355, 23.418], [-22.97, 8.334, 20.88], [-21.014, 7.165, 19.16], [-23.056, 6.0, 17.758], [-24.972, 9.505, 24.716], [-25.003, 11.83, 23.492], [-24.975, 11.81, 20.955], [-23.019, 10.644, 19.21], [-25.073, 9.469, 17.861], [-18.997, 6.051, 24.668], [-18.946, 8.375, 23.436], [-19.054, 8.347, 20.891], [-17.018, 7.225, 19.344], [-18.912, 6.004, 17.811], [-20.98, 9.53, 24.638], [-20.968, 11.843, 23.386], [-21.031, 11.837, 20.845], [-19.04, 10.653, 19.255], [-20.996, 9.519, 17.7], [-14.972, 6.045, 24.798], [-14.945, 8.38, 23.588], [-15.013, 8.354, 21.046], [-12.961, 7.226, 19.428], [-14.966, 6.044, 18.034], [-16.986, 9.546, 24.752], [-16.951, 11.863, 23.51], [-17.054, 11.853, 20.968], [-14.997, 10.693, 19.488], [-16.943, 9.559, 17.903], [-10.91, 6.03, 24.846], [-10.915, 8.359, 23.621], [-10.931, 8.335, 21.08], [-8.899, 7.188, 19.424], [-10.959, 6.02, 18.013], [-12.936, 9.521, 24.841], [-12.931, 11.854, 23.628], [-12.964, 11.874, 21.084], [-10.917, 10.707, 19.542], [-12.946, 9.587, 18.103], [-1.667, 4.642, 15.668], [-6.705, 4.633, 15.625], [-3.356, 2.309, 15.638], [-0.0, 0.001, 15.612], [-11.756, 4.657, 15.659], [-8.398, 2.327, 15.568], [-5.013, -0.023, 15.679], [-16.806, 4.665, 15.71], [-13.421, 2.325, 15.574], [-10.069, 0.017, 15.624], [-18.478, 2.312, 15.64], [-15.104, 6.988, 15.59], [-2.514, -0.004, 14.23], [-7.544, 6.974, 14.24], [-4.193, 4.646, 14.221], [-0.846, 2.326, 14.238], [-12.584, -0.007, 14.223], [-9.234, 4.664, 14.226], [-5.872, 2.311, 14.241], [-17.614, 6.97, 14.221], [-14.275, 4.651, 14.233], [-10.913, 2.334, 14.225], [-19.299, 4.641, 14.222], [-15.952, 2.34, 14.238], [-3.356, 2.326, 12.798], [-8.391, 2.326, 12.798], [-5.035, 6.976, 12.798], [-1.678, 4.651, 12.798], [-13.426, 2.326, 12.798], [-10.07, 6.976, 12.798], [-6.713, 4.651, 12.798], [-18.461, 2.326, 12.798], [-15.104, 0.0, 12.798], [-11.748, 4.651, 12.798], [0.0, 0.0, 12.798], [-16.783, 4.651, 12.798], [-4.196, 4.651, 11.323], [-9.23, 4.651, 11.323], [-5.874, 2.326, 11.323], [-2.517, 6.976, 11.323], [-14.265, 4.651, 11.323], [-10.909, 2.326, 11.323], [-7.552, 6.976, 11.323], [-19.3, 4.651, 11.323], [-15.944, 2.326, 11.323], [-12.587, 6.976, 11.323], [-0.839, 2.326, 11.323], [-17.622, 6.976, 11.323], [-5.035, 0.0, 9.912], [-10.07, 6.976, 9.912], [-6.713, 4.651, 9.912], [-3.356, 2.326, 9.912], [-15.104, 6.976, 9.912], [-11.748, 4.651, 9.912], [-8.391, 2.326, 9.912], [0.0, 6.976, 9.912], [-16.783, 4.651, 9.912], [-13.426, 2.326, 9.912], [-1.678, 4.651, 9.912], [-18.461, 2.326, 9.912], [-5.874, 2.326, 8.405], [-10.909, 2.326, 8.405], [-7.552, 0.0, 8.405], [-4.196, 4.651, 8.405], [-15.944, 2.326, 8.405], [-12.587, 0.0, 8.405], [-9.23, 4.651, 8.405], [-0.839, 2.326, 8.405], [-17.622, 0.0, 8.405], [-14.265, 4.651, 8.405], [-2.517, 0.0, 8.405], [-19.3, 4.651, 8.405], [-6.713, 4.651, 7.077], [-11.748, 4.651, 7.077], [-8.391, 2.326, 7.077], [-5.035, 6.976, 7.077], [-16.783, 4.651, 7.077], [-13.426, 2.326, 7.077], [-10.07, 6.976, 7.077], [-1.678, 4.651, 7.077], [-18.461, 2.326, 7.077], [-15.104, 6.976, 7.077], [-3.356, 2.326, 7.077], [0.0, 6.976, 7.077]]}}], "notes_on_the_results": {"why_null": "Values of electron_barrier_eV and hole_barrier_eV that aren't known to be sound are left out.", "notes": ["the sheet is polar, so its ionisation energy and affinity are those of the side that faces the contact; on the free sheet's far side the vacuum level differs from that side's by −1.36 eV, in r²SCAN+rVV10", "some of the sheet's atoms lie about a bond's length from the contact's, so mixed states may lie in its gap"]}, "run_times": ["starting structure from the learned potential PET-MAD, 2 runs (122 to 134 atoms): 88 to 107 s each on 16 vCPUs (AMD EPYC).", "r²SCAN+rVV10 relaxation in our DFT code, 2 runs (122 to 134 atoms): 396 to 1,457 s each on 60 vCPUs (AMD EPYC, Intel Xeon).", "r²SCAN+rVV10 single point in our DFT code, 2 runs (122 to 134 atoms): 417 to 578 s each on 60 vCPUs (AMD EPYC, Intel Xeon).", "r²SCAN+rVV10 single points on the whole and its two parts in our DFT code, 2 runs (122 to 134 atoms): 440 to 669 s each on 60 vCPUs (AMD EPYC, Intel Xeon).", "single point in r²SCAN+rVV10, in our DFT code, 2 runs (72 to 84 atoms): 138 to 142 s each on 16 vCPUs (AMD EPYC, Intel Xeon)."]}